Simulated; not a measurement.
{"formula": "Ga(IO3)3", "space_group": "P6_3", "property": "point defect", "of": {"defect": "O vacancy", "site": ["O", "6c", 0.0482, 0.2207, 0.8928]}, "method": {"name": "r²SCAN supercell at one k-point, searched from several starting structures in PBEsol, corrected for its size, and set against HSE06's band edges", "program": "VASP 6.6.1, with our DFT code for the band edges and the permittivity, and pydefect 0.10.1 for the correction", "known_error": "Seven anion vacancies' levels were 0.6 eV from measured ones on average; formation energies were 0.5 eV off for Schottky and Frenkel pairs, nearly all in halides, and a like calculation of neutral oxygen vacancies was 0.8 eV off."}, "notes": ["The remaining notes are on the crystal's structure and ground state.", "The gap in r²SCAN is typically 20 to 30% too narrow, by our tests."], "caution": "Some of these results are doubtful; see the notes after them.", "structure": {"cell": {"a": 9.128, "c": 5.308}, "sites": [["Ga", "2b", "1/3", "2/3", 0], ["I", "6c", 0.0226, 0.3364, 0.642], ["O", "6c", 0.0482, 0.2207, 0.8928], ["O", "6c", 0.127, 0.5498, 0.7894], ["O", "6c", 0.1915, 0.7128, 0.2283]], "relaxed_in": "r²SCAN", "starting_structure": "a measured one from the Crystallography Open Database"}, "values": {"host_band_gap_eV": 4.91, "stable_charges": [2, 0], "further_charges_may_be_stable": true, "transition_levels": [{"charges": "+2/0", "above_valence_band_eV": 1.72, "below_conduction_band_eV": 3.19}], "formation_energy_with_fermi_level_at_valence_band_top_eV": {"+2": -2.26, "+1": -0.52, "0": 1.17}, "formation_energy_with_fermi_level_in_mid_gap_eV": 1.17, "growth_for_these_energies": {"chemical_potentials_from_elements_at_0_K_eV": {"O": 0.0}, "in_equilibrium_with": ["solid Ga₂O₃ from the Materials Project"]}, "capture_of_a_carrier": {"charge_before": 2, "captures": "electron", "zero_phonon_line_eV": 3.16, "relaxation_energy_eV": 1.8, "mean_phonon_energy_meV": 24, "huang_rhys_factor": 76.5, "classical_barrier_to_nonradiative_capture_eV": 0.26, "emission_peak_if_radiative_eV": 1.36, "emission_width_at_300_K_eV": 0.74}}, "ground_state": {"method": "r²SCAN", "program": "our DFT code", "energy_above_hull_meV_per_atom": 0, "magnetic_order": "none"}, "notes_on_the_results": {"notes": ["Charges from +2 to −2 were calculated, in a supercell of 78 atoms whose images lie 10.6 Å apart. There, at one mean-value k-point, away from Γ, VASP relaxed eleven defect structures with PBEsol, and then, with r²SCAN, the best at each charge that the defect held. A relaxation stops, often at its first step in the second functional, once it is predicted to gain under 4 meV more in the first or 8 meV in the second, and that gain is counted. One that runs out of steps may have up to 50 meV left. The size correction (after Kumagai and Oba) uses a static permittivity of 6.7 to 8.8 by axis. Of three sites it is on the one that is lowest at a charge of +2, by 0.67 and 0.92 eV in PBEsol. Its other charges were started only there, and on another site its levels may differ.", "Aligned by the mean electrostatic potential, HSE06's valence-band top lies 0.66 eV below r²SCAN's, and its conduction-band bottom 0.31 eV above r²SCAN's, whose gap is 3.93 eV with the supercell's settings. These values leave out spin–orbit coupling, which narrows the ground state's gap by 0.06 eV. Unless it is said below, a deep level stays put while those edges move, so its depth changes by that edge's shift.", "The level (+2/0) takes more than one electron at once, but there the charge +1 lies 0.03 eV higher, so near that a negative U isn't shown.", "At a charge of +2, its nearest I (at first 1.79 Å away) moves about 0.6 Å outwards. At a charge of 0, its nearest I (at first 1.79 Å away) moves by under 0.05 Å on average. At a charge of −2, its nearest I (at first 1.79 Å away) moves about 0.1 Å outwards.", "By these energies the crystal can't form from I₂ and O₂ at 1000 K and 1 bar (−1.06 eV for I and −1.10 eV for O), so the growth that needs the least of those gases is taken, whether or not it is the best.", "At a charge of +2 the defect can capture an electron from the conduction-band bottom, which frees 3.16 eV. The atoms then move, by 9.7 amu^½ Å in mass-weighted distance, and give 1.80 eV to phonons, so the emission peaks at 1.36 eV. Of that relaxation, 0.17 eV is the correction for the cell's size, mostly for the ions' polarisation beyond it. The motion and its forces are only those within the cell. By the forces that set off that motion, the phonons' mean energy is 24 meV, and so the Huang–Rhys factor is 76. That makes the band 0.49 eV wide at half its height in the cold, and 0.74 eV at 300 K. The two states' parabolas cross 0.26 eV up, which is the classical barrier to capture without light. Any error in HSE06's gap passes into these energies. This capture is at the level (+2/+1), 1.75 eV above the valence-band top and 3.16 eV below the conduction-band bottom. That isn't among the levels above, since the state at a charge of +1 misses being stable by 0.03 eV where it comes nearest. In that state, with one unpaired electron and 67% of the atoms' spin on one I and one O, its nearest I (at first 1.79 Å away) moves about 0.2 Å outwards. Stiff modes rule the phonons' mean energy, so the Huang–Rhys factor is a lower bound. The electron is taken from its band's edge, though by this method it first traps itself in this crystal, by 0.92 eV, which would lower the zero-phonon line by as much. In our tests in GaN, this method's emission peaks were 0.15 to 0.9 eV too low.", "At a charge of −2, but for the move of the conduction-band bottom to HSE06's, electrons are bound hardly more deeply than in the perfect crystal, if at all, and may lie on the host. So that charge isn't counted. Whether a charge more negative than 0 is stable isn't known, since that turns on an energy that this method can't give.", "These numbers aren't settled, and are only for information. With the Fermi level at the valence-band top, the formation energy came out at 5.33 eV at a charge of −1 and 8.91 eV at −2. Counted from the valence-band top, the runs put the level (0/−2) at 3.87 eV.", "With the Fermi level less than 1.13 eV above the valence-band top its energy is below zero, so it would form until it had pushed the Fermi level back.", "HSE06 often makes so wide a gap too narrow, by a few tenths of an eV or, in the widest, by over 2 eV, so levels may lie further from one edge or both than is given, and one just inside the true gap may be missed. The edges' error also passes into the formation energies of charged states, and of those with a shallow or localised carrier."]}, "run_times": {"this_property": ["Our DFT code, r²SCAN single point (26 atoms, 45 k-points): 16 s on 4 vCPUs (AMD EPYC).", "Our DFT code, HSE06 single point with band energies (26 atoms, 16 k-points, bands at 2 k-points): 63 s on 16 vCPUs (AMD EPYC).", "Our DFT code, r²SCAN single point with band energies (26 atoms, 96 k-points, bands at 4 k-points): 23 s on 4 vCPUs (AMD EPYC).", "Our DFT code, r²SCAN DFPT Γ-point phonons, permittivity and Born charges with their ground state (26 atoms, 45 k-points, further k-points of its own for the field's response): 76 s on 16 vCPUs (AMD EPYC).", "pydefect, finite-size charge corrections, 16 runs: 2 to 3 s each on 4 vCPUs (AMD EPYC), summing to 41 s.", "Its runs, timed or not, include those on the perfect crystal, and any on an element, but not those behind its hull of competing phases."]}}